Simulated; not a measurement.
{"formula": "Sc2GeSe4", "space_group": "Fd-3m", "property": "point defect", "of": {"defect": "Ge on Sc's site"}, "method": {"name": "HSE06 supercell at one k-point, with the atoms held where r²SCAN+rVV10 left them after a search in PBEsol, and corrected for its size", "program": "VASP 6.6.1, with our DFT code for the band gap and the permittivities, and pydefect 0.10.1 for the correction"}, "notes": ["Charges from +1 to −1 were calculated, in a supercell of 56 atoms whose images lie 11.3 Å apart. There, at one mean-value k-point, away from Γ, VASP relaxed ten defect structures with PBEsol, and then, with r²SCAN+rVV10, the best at each charge that the defect held. A relaxation stops, often at its first step in the second functional, once it is predicted to gain under 4 meV more in the first or 8 meV in the second, and that gain is counted. One that runs out of steps may have up to 50 meV left. The size correction (after Kumagai and Oba) uses a static permittivity of 21.", "Only the nearest neighbours are listed, so longer bonds may be left out."], "caution": "Some of these results are doubtful; see the notes after them.", "values": {"host_band_gap_eV": 1.25}, "structure": {"origin_choice": 2, "cell": {"a": 11.253}, "sites": [["Sc", "16c", 0, 0, 0], ["Ge", "8b", 0.375, 0.375, 0.375], ["Se", "32e", 0.2402, 0.2402, 0.2402]], "relaxed_in": "r²SCAN+rVV10", "starting_structure": "a calculated one from the Open Quantum Materials Database"}, "ground_state": {"method": "r²SCAN+rVV10", "program": "our DFT code", "energy_above_hull_meV_per_atom": 88, "magnetic_order": "none"}, "notes_on_the_results": {"notes": ["VASP then ran HSE06 on two of the defect's structures and on the perfect cell, with the atoms held. Those are the states that were stable in r²SCAN or might become so, and the hybrid hasn't tested any other charge. The valence-band top is the perfect cell's highest level, moved by r²SCAN's step from its k-point to the true top, and the gap of 1.2 eV is HSE06's by our DFT code.", "As the Fermi level rises through the gap, the defect's charge seems to go from 0 to −1. (0/−1) isn't settled, and came out shallow: no deeper state of its hole was found, and a hydrogen-like model with a calculated band mass of 0.49 free-electron masses binds it by roughly 0.015 eV. No positive state was found to be stable in the gap.", "Counting from the valence-band top, the study from r²SCAN+rVV10's energies, in the same gap, has (0/−1) shallow, about 0.015 eV from the valence-band top by a hydrogen-like model. Not all of that study's levels are settled.", "At a charge of −1, it has 6 Se at 2.74 to 2.78 Å, where Sc had 6 Se at 2.71 Å.", "In HSE06 some of the charge is in a band at a charge of 0, so that state is left out.", "These further numbers aren't settled. A state at a charge of 0 isn't counted, since some of the charge is in a band. If it is counted, then by HSE06's own states, at 0 and −1, (0/−1) lies 0.03 eV above the valence-band top. The energy of so spread a hole depends on the cell. At its one k-point, the perfect crystal's highest filled level lies 0.20 eV below the valence-band top, and the hole gains up to 0.09 eV by exchange with itself.", "The study in r²SCAN has this doubt. By a count of its electrons it could be a donor, but no run at a positive charge gave a state that is counted. r²SCAN's valence band lies above HSE06's, and may cover a donor level. So any level near that band may be wrong, and a positive charge may be stable.", "The remaining notes are on the crystal's structure and ground state.", "Another structure of this formula, one built by analogy in space group Pnma, lies 16 meV per atom below the crystal.", "At its size, the gap in r²SCAN+rVV10 is typically 20 to 40% too narrow, by our tests, and can be under half the real one."], "on_the_method": {"known_error": "This sort of defect wasn't checked systematically, but donors' levels deeper than 0.1 eV were 0.3 eV from measured ones on average, and anion vacancies' 0.5 eV."}}, "run_times": {"this_property": ["Our DFT code, r²SCAN single point, 2 runs (14 atoms): 8 s (3×3×3 k-mesh) and 10 s (5×5×5 k-mesh) on 4 vCPUs (AMD EPYC).", "Our DFT code, r²SCAN single point with band energies, 3 runs (14 atoms, 4×4×4 k-mesh): from 12 s (bands at 15 k-points) to 16 s (bands at 33 k-points) on 4 vCPUs (AMD EPYC), summing to 42 s.", "Our DFT code, HSE06 single point with band energies (14 atoms, 4×4×4 k-mesh, bands at 2 k-points): 1.9 min on 16 vCPUs (AMD EPYC).", "Our DFT code, r²SCAN single point with band energies (14 atoms, 4×4×4 k-mesh, bands at 4 k-points): 9 s on 4 vCPUs (AMD EPYC).", "Our DFT code, r²SCAN DFPT Γ-point phonons, permittivity and Born charges with their ground state (14 atoms, 4×4×4 k-mesh, 6×6×6 k-mesh for the density and further k-points of its own for the field's response): 73 s on 16 vCPUs (AMD EPYC).", "pydefect, finite-size charge corrections, 10 runs: 2 to 3 s each on 4 vCPUs, summing to 22 s.", "Its runs, timed or not, include those on the perfect crystal, and the semilocal search for the defect's structures."]}}